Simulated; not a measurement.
{"formula": "RbIn2AcCl6", "space_group": "R3", "property": "band gap", "method": {"name": "HSE06, without phonons or spin–orbit coupling, but for the values that name the coupling", "program": "dft"}, "notes": ["The change that spin–orbit coupling makes to the gap is from HSE06 made self-consistent with it.", "Coordinates of k are in the reciprocal axes of the conventional cell."], "caution": "The crystal's structure or ground state is in some doubt; see the notes after the results.", "structure": {"cell": {"a": 8.199, "c": 17.015}, "sites": [["Rb", "3a", 0, 0, 0], ["In", "3a", 0, 0, 0.2525], ["In", "3a", 0, 0, 0.7685], ["Ac", "3a", 0, 0, 0.5282], ["Cl", "9b", 0.0275, 0.4107, 0.8025], ["Cl", "9b", 0.0849, 0.6747, 0.3146]], "relaxed_in": "r²SCAN+rVV10", "starting_structure": "a calculated one from the Alexandria database"}, "values": {"band_gap_eV": 4.15, "gap_type": "indirect", "valence_top_at": "zone-boundary point k = (0, 0, 1.5)", "conduction_bottom_at": "zone-boundary point k = (0, 0.5, 1)", "least_direct_gap_eV": 4.28, "least_direct_gap_at": "zone-boundary point k = (0, 0.5, 1)", "band_gap_with_spin_orbit_eV": 4.13, "least_direct_gap_with_spin_orbit_eV": 4.26}, "ground_state": {"method": "r²SCAN+rVV10", "program": "dft", "energy_above_hull_meV_per_atom": 115, "band_gap_eV": 3.63, "band_gap_with_spin_orbit_eV": 3.6, "magnetic_order": "none"}, "notes_on_the_results": {"notes": ["The remaining notes are on the crystal's structure and ground state.", "The crystal's relaxation moved far from the starting structure."], "on_the_method": {"known_error": "In our tests on ten ionic halides to which it gave 4 to 6 eV, HSE06 was 1.1 to 2.6 eV narrower than the measured band gap."}}, "run_times": {"this_property": ["HSE06 single point with band energies, 2 runs (10 atoms): 11 s (16 k-points, bands at 1 k-point) and 69 s (3×3×3 k-mesh, bands at 3 k-points) on 16 vCPUs.", "HSE06+SOC single point with band energies (10 atoms, 16 k-points, bands at 1 k-point): 5.9 min on 32 vCPUs (Intel Xeon).", "Together these used 3.5 vCPU-hours."]}}